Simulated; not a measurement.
{"formula": "CsAsP2O8", "space_group": "P-3", "property": "relaxed structure and formation energy", "method": {"name": "r²SCAN", "program": "dft", "known_error": "On oxides and halides in our tests, it missed measured formation enthalpies by 0.07 eV per atom and volumes by 1% on average. Its competing phases and elements may have used any of our builds. Put on one zero, their energies agreed within 0.13 meV per atom in nine of ten, but about one magnetic run in fifty ended in another state."}, "notes": ["A learned potential took the relaxation's first steps, and DFT finished it. No distortion of lower symmetry was looked for, except any that an order of spins or orbitals brings, so the crystal may be unstable against one.", "The hull is built from a list of measured and predicted phases of these elements, in the same method. Most of those were relaxed by a learned potential and then loosely by DFT, which in a few left the potential's cell as it was.", "A label such as O1 counts that element's sites, in the structure's order.", "Our list of phases has no other structure of this formula, so none was compared.", "The gap in r²SCAN is typically 20 to 30% too narrow, by our tests."], "structure": {"cell": {"a": 4.667, "c": 9.271}, "sites": [["Cs", "1a", 0, 0, 0], ["As", "1b", 0, 0, 0.5], ["P", "2d", "1/3", "2/3", 0.324], ["O", "2d", "1/3", "2/3", 0.1645], ["O", "6g", 0.0451, 0.3341, 0.3844]], "relaxed_in": "r²SCAN", "before_relaxation": {"source": "a calculated one from the Open Quantum Materials Database", "space_group": "P-3", "cell": {"a": 4.639, "c": 9.033}, "sites": [["Cs", "1a", 0, 0, 0], ["As", "1b", 0, 0, 0.5], ["P", "2d", "1/3", "2/3", 0.3165], ["O", "2d", "1/3", "2/3", 0.1518], ["O", "6g", 0.0347, 0.335, 0.3788]]}}, "values": {"formation_energy_eV_per_atom": -2.062, "energy_above_hull_meV_per_atom": 0, "cohesive_energy_eV_per_atom": 4.82, "band_gap_eV": 4.22, "gap_is_direct": false, "least_direct_gap_eV": 4.34, "density_g_per_cm3": 3.78, "volume_Å3_per_atom": 14.57, "magnetic_order": "none", "dimensions_of_bonding": 3, "is_polar": false, "nearest_neighbours_Å": {"P–O": 1.48, "As–O": 1.82, "Cs–O": 3.1}, "neighbours": {"Cs": "6 O at 3.10 Å [CsO₆ octahedron, angles 82 to 98°; 6 more O at 3.85 Å]", "As": "6 O at 1.82 Å [AsO₆ octahedron]", "P": "4 O (1 at 1.48 and 3 at 1.56 Å)", "O1": "1 P at 1.48 Å and 3 Cs at 3.10 Å", "O2": "1 P at 1.56 Å and 1 As at 1.82 Å (P–O–As 137°)"}, "lowest_mixture_of_other_formulas": [{"formula": "AsPO5", "space_group": "P2_12_12_1", "share_of_atoms": 0.583, "formation_energy_eV_per_atom": -1.743, "structure_is_from": "the Materials Project"}, {"formula": "CsPO3", "space_group": "P2_1/c", "share_of_atoms": 0.417, "formation_energy_eV_per_atom": -2.452, "structure_is_from": "the Materials Project"}], "energy_above_that_mixture_meV_per_atom": -23}, "notes_on_the_results": {"notes": ["Through its 6 O, As shares corners with 6 P. Through its 4 O, P shares corners with 3 As. That count leaves out Cs.", "The formation energy is relative to bcc Cs, black As (not its usual form), black P (measured enthalpies usually start from red P or else from white P, which lies higher) and O₂ molecules.", "The relaxed crystal is itself among the listed phases, one from OQMD.", "No moments survive from a start with parallel spins.", "The band gap is indirect, from A to Γ. The least direct gap lies at a point near k = (0, 0, 0.27). Here k is in the reciprocal axes of the conventional cell."]}, "run_times": {"relaxation_and_ground_state": ["The learned potential PET-MAD, first guess at the structure, which DFT may not use (12 atoms): 21 s on 4 vCPUs (Intel Xeon).", "r²SCAN single point, 2 runs (12 atoms): 5 s (75 k-points, spin-polarised) and 10 s (243 k-points) on 4 vCPUs (AMD EPYC).", "r²SCAN relaxation (12 atoms, 75 k-points, 6 steps): 7 s on 4 vCPUs (AMD EPYC).", "r²SCAN single point with band energies (12 atoms, 75 k-points, bands at 96 k-points): 6 s on 16 vCPUs (AMD EPYC).", "r²SCAN single point with band energies (12 atoms, 75 k-points, bands at 26 k-points): 9 s on 4 vCPUs (AMD EPYC).", "Together these used 5.1 vCPU-minutes."]}}